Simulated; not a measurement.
{"formula": "K2Zn(SO4)2", "space_group": "P2_1/c", "property": "relaxed structure and formation energy", "method": {"name": "r²SCAN", "program": "dft", "known_error": "On oxides and halides in our tests, it missed measured formation enthalpies by 0.07 eV per atom and volumes by 1% on average. Its competing phases and elements may have used any of our builds. Put on one zero, their energies agreed within 0.13 meV per atom in nine of ten, but about one magnetic run in fifty ended in another state."}, "notes": ["A learned potential took the relaxation's first steps, and DFT finished it. No distortion of lower symmetry was looked for, except any that an order of spins or orbitals brings, so the crystal may be unstable against one.", "The hull is built from a list of measured and predicted phases of these elements, in the same method. Most of those were relaxed by a learned potential and then loosely by DFT, which in a few left the potential's cell as it was.", "A label such as K1 counts that element's sites, in the structure's order.", "The formation energy is relative to bcc K, hcp Zn, orthorhombic S₈ and O₂ molecules.", "Our list of phases has no other structure of this formula, so none was compared.", "The gap in r²SCAN is typically 20 to 30% too narrow, by our tests."], "structure": {"cell": {"a": 5.351, "b": 8.794, "c": 16.792, "beta": 106.47}, "sites": [["K", "4e", 0.0016, 0.1433, 0.2721], ["K", "4e", 0.2128, 0.6734, 0.9768], ["Zn", "4e", 0.3822, 0.0296, 0.1296], ["S", "4e", 0.1828, 0.1111, 0.9285], ["S", "4e", 0.4119, 0.1167, 0.6782], ["O", "4e", 0.093, 0.6195, 0.6257], ["O", "4e", 0.1777, 0.1206, 0.0157], ["O", "4e", 0.2415, 0.03, 0.6091], ["O", "4e", 0.2966, 0.5375, 0.4122], ["O", "4e", 0.3064, 0.2247, 0.1779], ["O", "4e", 0.3185, 0.623, 0.8265], ["O", "4e", 0.3328, 0.2367, 0.9084], ["O", "4e", 0.3982, 0.0478, 0.7581]], "relaxed_in": "r²SCAN", "before_relaxation": {"source": "a measured one from the Crystallography Open Database", "space_group": "P2_1/c", "cell": {"a": 5.358, "b": 8.765, "c": 16.859, "beta": 106.74}, "sites": [["K", "4e", 0.0057, 0.1445, 0.2711], ["K", "4e", 0.2138, 0.6728, 0.9776], ["Zn", "4e", 0.3859, 0.0282, 0.1305], ["S", "4e", 0.1823, 0.1092, 0.9278], ["S", "4e", 0.4122, 0.1157, 0.6767], ["O", "4e", 0.0948, 0.6212, 0.6252], ["O", "4e", 0.1836, 0.118, 0.0153], ["O", "4e", 0.2422, 0.0301, 0.6078], ["O", "4e", 0.2887, 0.5398, 0.41], ["O", "4e", 0.308, 0.2262, 0.1768], ["O", "4e", 0.3201, 0.6214, 0.8276], ["O", "4e", 0.3356, 0.233, 0.9074], ["O", "4e", 0.3981, 0.0462, 0.7554]]}}, "values": {"formation_energy_eV_per_atom": -1.842, "energy_above_hull_meV_per_atom": 0, "cohesive_energy_eV_per_atom": 4.29, "band_gap_eV": 5.43, "gap_is_direct": false, "least_direct_gap_eV": 5.5, "density_g_per_cm3": 2.94, "volume_Å3_per_atom": 14.57, "magnetic_order": "none", "dimensions_of_bonding": 3, "is_polar": false, "nearest_neighbours_Å": {"S–O": 1.46, "Zn–O": 1.99, "K–O": 2.65}, "neighbours": {"K1": "8 O at 2.65 to 3.19 Å [2 more O at 3.50 to 3.51 Å]", "K2": "8 O (6 at 2.76 to 2.85 and 2 at 3.30 to 3.34 Å) [1 more O at 3.70 Å]", "Zn": "5 O at 1.99 to 2.08 Å [ZnO₅ trigonal bipyramid]", "S1 and S2": "4 O at 1.46 to 1.50 Å", "O1 and O4": "1 S at 1.50 Å, 1 Zn at 2.01 to 2.03 Å (S–O–Zn 117 to 127°) and 2 K (1 at 2.84 to 2.85 and 1 at 3.19 to 3.30 Å)", "O2, O5 and O8": "1 S at 1.48 to 1.50 Å, 1 Zn at 1.99 to 2.08 Å (S–O–Zn 133 to 144°) and 1 K at 2.65 to 2.79 Å", "O3 and O6": "1 S at 1.47 Å and 3 K at 2.76 to 3.08 Å", "O7": "1 S at 1.46 Å and 2 K at 2.68 and 2.76 Å"}, "shortest_distances_of_other_pairs_Å": {"K–S": 3.33, "K–Zn": 3.63}, "lowest_mixture_of_other_formulas": [{"formula": "K2Zn2(SO4)3", "space_group": "P2_13", "share_of_atoms": 0.731, "formation_energy_eV_per_atom": -1.754, "structure_is_from": "the Materials Project"}, {"formula": "K2SO4", "space_group": "Pnma", "share_of_atoms": 0.269, "formation_energy_eV_per_atom": -2.047, "structure_is_from": "the Materials Project"}], "energy_above_that_mixture_meV_per_atom": -9}, "measured": ["Measured at an unlisted temperature: a = 5.358 Å, b = 8.765 Å, c = 16.859 Å and β = 106.74° (Berg and Thorup, Inorganic Chemistry, 2005; COD 1100778). The relaxed volume is 0.1% smaller. In the measured cell, the relaxed fractional coordinates put every atom within 0.06 Å of its measured place.", "Measured: volume 14.58 Å³/atom (293 K, diffraction)."], "notes_on_the_results": {"notes": ["Through its 5 O, Zn shares corners with 5 S. Through its 4 O, S1 shares corners with 3 Zn. Through its 4 O, S2 shares corners with 2 Zn. That count leaves out K.", "The relaxed crystal is itself among the listed phases, one from the Materials Project, and the Materials Project or the COD lists a sample in its space group.", "No moments survive from a start with parallel spins.", "The band gap is indirect, from the zone-boundary point k = (0.5, 0, 0) to Γ. The least direct gap lies at Γ. Here k is in the reciprocal axes of the conventional cell."]}, "run_times": {"relaxation_and_ground_state": ["The learned potential PET-MAD, first guess at the structure, which DFT may not use (52 atoms): 19 s on 4 vCPUs (AMD EPYC).", "r²SCAN single point, 2 runs (52 atoms): 14 s (12 k-points, spin-polarised) and 27 s (60 k-points) on 16 vCPUs (AMD EPYC).", "r²SCAN relaxation (52 atoms, 12 k-points, 7 steps): 30 s on 16 vCPUs (AMD EPYC).", "r²SCAN single point with band energies, 2 runs (52 atoms, 12 k-points): 14 s (bands at 10 k-points) and 38 s (bands at 63 k-points) on 16 vCPUs (AMD EPYC).", "Together these used 34 vCPU-minutes."]}}